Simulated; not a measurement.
{"formula": "Ti4Mo", "space_group": "I4/m", "property": "Bader charges", "method": {"name": "r²SCAN, with Bader's analysis of the density", "program": "our DFT code", "known_error": "In our tests on over 100 crystals, our DFT code's and VASP's mean charges of an element differed by 0.01 e in the median, and by about 0.3 e at most, in perchlorates, where our DFT code's match a calculation with all the electrons."}, "notes": ["A Bader charge is not an oxidation state: in a salt it's usually smaller, and in an alloy it also counts how the atoms share the space.", "Our own script averages the atoms' charges, and gives any maximum of the density on a bond between two like atoms of a non-metal or metalloid to those atoms.", "Electrons between the atoms, as in an electride, count as an atom's unless the density has a maximum there."], "caution": "The crystal's structure or ground state is in some doubt; see the notes after the results.", "values": {"mean_charges_e": {"Ti": 0.51, "Mo": -2.03}, "mean_basin_volumes_Å3": {"Ti": 14.7, "Mo": 25.3}}, "structure": {"cell": {"a": 7.244, "c": 3.211}, "sites": [["Ti", "8h", 0.2201, 0.4096, 0], ["Mo", "2a", 0, 0, 0]], "relaxed_in": "r²SCAN", "starting_structure": "a calculated one from the Alexandria database"}, "ground_state": {"method": "r²SCAN", "program": "our DFT code", "energy_above_hull_meV_per_atom": 28, "magnetic_order": "antiferromagnetic", "kind_of_order_is_decided_in_this_method": false}, "notes_on_the_results": {"notes": ["The remaining notes are on the crystal's structure and ground state.", "The magnetic order is undecided, since the lowest states are too close to rank with confidence. DFT often gives a metal weak moments that the real one lacks, so this one's may not be real.", "In its magnetic order, a distortion strains the crystal by up to 0.5% and shifts atoms by up to 0.01 Å, which is averaged out in the structure that is given."]}, "run_times": {"this_property": ["Our DFT code, r²SCAN single point with Bader charges (10 atoms, 640 k-points, spin-polarised): 84 s on 16 vCPUs (AMD EPYC)."]}}